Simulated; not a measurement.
{"formula": "Ag6SeF12", "space_group": "R-3", "property": "orbital make-up of the electronic states", "method": {"name": "r²SCAN, with Löwdin's projections of the states", "program": "our DFT code", "known_error": "In our tests on 61 crystals, our DFT code and VASP agreed within 0.05 eV on a centre and 1 point on a share nine times in ten, but another choice of orbitals often changes a share by 10 to 60% of itself, and typically moves a centre by 0.1 eV, or by 0.3 for an early metal's d and 0.7 for a metal's p."}, "notes": ["Our DFT code projects the states on free atoms' orbitals, made orthogonal by Löwdin's method, and our own script averages over energy, so counts and shares are approximate.", "A shell's centre is the mean energy of the middle 80% of its filled states, over all its element's atoms, and its marks are the means around their 10% and 90% points. Its count includes its share of the bonds, so a formally empty shell has one too.", "What a shell has below the lowest energy that is counted, as in the 2s bands of N, O and F, is left out, so its count can be short.", "Energies are from the Fermi level, and states are counted down to −12 eV. A shell may have gaps between its marks, so its centre is a mean and needn't be a level. Weight in a distant band can pull a mark far out, and the centre too.", "Densities of states are of both spins, and are converged to about 5%, except beside narrow peaks and in dips. Those at the Fermi level are averaged over about 0.1 eV, so beside a steep edge they take in its tail.", "The rest of the states lies in shells that aren't named, such as most elements' outer s, or in no orbital, as between the atoms. Most metals' empty p shells aren't projected on, so their neighbours' counts and shares take in part of that weight.", "These states are calculated without spin–orbit coupling, which would split Se 4p.", "The remaining notes are on the crystal's structure and ground state.", "Without a U, r²SCAN can turn an insulating oxide or halide with moments into a metal.", "r²SCAN can give a metal moments that are too large, or that the real one lacks, and can choose the wrong order."], "structure": {"cell": {"a": 10.117, "c": 9.658}, "sites": [["Ag", "18f", 0.0401, 0.2476, 0.6475], ["Se", "3a", 0, 0, 0], ["F", "18f", 0.0191, 0.2325, 0.3997], ["F", "18f", 0.0569, 0.1792, 0.8866]], "relaxed_in": "r²SCAN", "starting_structure": "a calculated one from the Open Quantum Materials Database"}, "values": {"filled_shells": {"Ag 4d": {"electrons_per_atom": 9.7, "centre_eV": -1.72, "lower_mark_eV": -3.9, "upper_mark_eV": -0.7}, "Se 4p": {"electrons_per_atom": 1.7, "centre_eV": -7.67, "lower_mark_eV": -7.8, "upper_mark_eV": -6.0}, "F 2p": {"electrons_per_atom": 5.6, "centre_eV": -4.41, "lower_mark_eV": -6.0, "upper_mark_eV": -2.0}}, "states_at_the_fermi_level_per_eV_per_atom": 0.42, "mean_states_per_eV_per_atom_in_ranges_from_the_fermi_level": {"−1.5 to 0 eV": 0.9, "−0.3 to 0 eV": 0.42, "0 to 0.3 eV": 0.35, "0 to 1.5 eV": 0.071}, "shares_at_the_fermi_level_percent": {"Ag 4d": 67, "F 2p": 28, "the rest": 4}, "states_at_the_fermi_level_per_eV_per_atom_of_its_element": {"Ag 4d": 0.89, "Se 4p": 0.027, "F 2p": 0.19}}, "ground_state": {"method": "r²SCAN", "program": "our DFT code", "energy_above_hull_meV_per_atom": 32, "magnetic_order": "ferromagnetic"}, "notes_on_the_results": {"notes": ["Within 1.5 eV of the Fermi level the density of states, per eV and atom and averaged over about 0.1 eV, is highest (2.36) at the lower end of that range. Within 1.5 eV of the Fermi level it is lowest (0.000) at +1.35 eV.", "The remaining notes are on the crystal's structure and ground state.", "The ground state's Fermi level lies about 0.3 eV below a gap of about 2.1 eV, with 2 holes between them for every 19 atoms."]}, "run_times": {"this_property": ["Our DFT code, r²SCAN single point with density of states (19 atoms, 6×6×6 k-mesh, 10×10×10 k-mesh for the density of states, spin-polarised): 75 s on 16 vCPUs (AMD EPYC)."]}}